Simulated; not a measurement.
{"formula": "Ta6RhIr", "space_group": "Pm-3", "property": "phonon-limited electrical resistivity", "method": {"name": "Harmonic phonons and their coupling to the electrons by linear response in r²SCAN, without spin–orbit coupling, and then the Boltzmann equation, whose result our own script scales to the converged plasma energy", "program": "dft", "known_error": "In our tests it gave 0.35 to 1.6 times the measured resistivities of 37 compounds, and typically 0.85 times."}, "notes": ["Rh and Ir are ordered here on sites with like surroundings, over which a real sample may mix them at random. The resistivity is the ordered model's. Scattering by disorder is left out, and can far outweigh the phonons', so the disordered alloy's may be many times higher.", "The mesh of phonons stands for a supercell 15 Å wide. The electrons' smearing of 0.4 eV, with which the phonons were calculated, can hide a weak charge-density wave. For the sums over the Fermi surface, the phonons and their coupling were interpolated onto a much denser mesh.", "The wire is a square one along an edge of the cubic cell, whose walls scatter every electron diffusely. Wires in other directions may differ: in our two tests on cubic metals, they gave up to 7% more in NiAl, and about twice as much in ReO₃.", "Spin–orbit coupling is left out, which may matter with Ta and Ir.", "In our tests on 20 superconductors, λ in r²SCAN was typically 1.5 times the value inferred from experiment."], "caution": "Some of these results are doubtful; see the notes after them.", "structure": {"cell": {"a": 5.139}, "sites": [["Ta", "6f", 0.2503, 0, 0.5], ["Rh", "1a", 0, 0, 0], ["Ir", "1b", 0.5, 0.5, 0.5]], "relaxed_in": "r²SCAN", "starting_structure": "a calculated one from the Open Quantum Materials Database"}, "values": {"resistivity_300K_microohm_cm": 20, "resistivity_rise_300K_percent_per_K": 0.36, "resistivity_77K_microohm_cm": 3.3, "resistivity_of_8nm_wire_along_best_of_three_axes_300K_microohm_cm": 41, "current_weighted_mean_free_path_300K_nm": 9.7, "drude_lifetime_300K_fs": 17, "electronic_thermal_conductivity_by_wiedemann_franz_300K_W_per_m_K": 37, "plasma_energy_eV": 3.8, "root_mean_square_fermi_speed_1e6_m_per_s": 0.53, "states_of_both_spins_at_fermi_level_per_eV_per_atom": 0.33, "electron_phonon_coupling_lambda": 0.24, "transport_electron_phonon_coupling": 0.25, "phonon_energy_below_which_half_of_the_transport_coupling_lies_meV": 16, "phonon_energy_below_which_half_of_the_resistivity_at_77K_lies_meV": 15}, "ground_state": {"method": "r²SCAN", "program": "dft", "energy_above_hull_meV_per_atom": 1, "magnetic_order": "none"}, "notes_on_the_results": {"notes": ["In μΩ cm, the resistivity is 1207 times the transport coupling, λ_tr, over the square of the plasma energy in eV, times 0.96 for how fully 300 K excites the phonons, and times 0.98 for the rest: the current favours the states that scatter least, and the bands change within kT of the Fermi level. The rise with temperature and the value at 77 K are by Ziman's formula, which at 77 K lay 10 to 80% above the full Boltzmann equation in our tests.", "The mean free path isn't scaled to the converged plasma energy, and its convergence with the mesh for the Fermi surface wasn't checked. With an eighth of the points on the mesh for the Fermi surface, the resistivity comes out 2% lower, and the wire's differs by 1%. The full mesh's density of states is within 3% of the converged one. The phonons' own mesh wasn't refined. The phonons were calculated directly at none of the wavevectors that would double the primitive cell, so an instability there could be missed."]}, "run_times": {"this_property": ["r²SCAN single point, 2 runs (8 atoms): 4 s (5×5×5 k-mesh) and 7 s (686 k-points) on 4 vCPUs (Intel Xeon).", "r²SCAN relaxation (8 atoms, 250 k-points, 2 steps): 6 s on 4 vCPUs (Intel Xeon).", "r²SCAN DFPT electron–phonon coupling with its ground state, Boltzmann resistivity and Eliashberg equations (8 atoms, 6×6×6 k-mesh, 3×3×3 q-mesh, 16×16×16 fine k- and q-mesh): 5.9 min on 60 vCPUs (Intel Xeon).", "Together these used 6.0 vCPU-hours."]}}